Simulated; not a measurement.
{"step": "Mo(CH2CHCH2)Cp(CO)2* → MoCp(CO)2* + CH2CHCH2*", "covered_by": "NH*, 16 in the cell, or 9.1 a nm²", "abbreviations": {"Cp": "cyclopentadienyl, C5H5"}, "face": "Mo(110)", "about": "Part of a network of reactions for the thermal atomic layer deposition of Mo on itself. The slab was cut from the crystal at rev-vdW-DF2's lattice (a = 3.149 Å), and is 6.7 Å thick, with its lowest 50% of atoms held. In rev-vdW-DF2's tests of this slab with Cl, CO and an adatom, a finer k-mesh than the energies' moved an energy of adsorption by up to 0.03 eV (1.5%), a wider cell (where the site was the same) by 0.02 eV (0.8%), and more held layers by 0.02 eV (0.9%), where the percentages are of those energies' mean size. ", "method": "Plane-wave PAW DFT in our DFT code. rev-vdW-DF2 made the structures and vibrations, from starts that learned potentials proposed, and r²SCAN+rVV10, optB88-vdW and RPBE are single points on those structures. optB88-vdW is close kin to rev-vdW-DF2, so their agreement shows little. RPBE has no dispersion, so it binds large fragments too weakly, to the slab and to each other. A star marks what is adsorbed. Energies are electronic, with no zero-point energy unless they say so. PET-MAD ran with D3 dispersion. The slab is Mo100, with its lowest 50 atoms held, in a cell of 1.75 nm² by 25 Å, with a dipole correction. Its k-mesh is 2×2 shifted for structures and 3×3 for energies, which are extrapolated from a Gaussian smearing of 0.2 eV. Each energy had a search for lower electronic states. rev-vdW-DF2's also tested for a magnet, and the other methods have spin only where it found one. In a bond or a structure the slab's atoms are marked (s) and the layer's (l), and z is from the slab's highest atom under the layer alone. Atoms count as bonded within 1.22 times the sum of their covalent radii plus 0.1 Å, and hollows of different stacking aren't told apart. Wavenumbers are with the slab held still, so by the reduced mass the stretch of a bond to one of its atoms is too low, by up to about half where that atom is much the lighter. The layer is held still too, so the stretch of a heavy atom's bond to one of its light atoms can be several times too low. The layer's copies are spectators, and whatever the equation names is added to them. Every structure has that same count, which stay whole on the slab but are arranged anew, and its energy is taken against the layer alone, as its own search arranged it, which needn't be the lowest way. What is added can squeeze the spectators into the rest of a small cell, which can cost more than on a wide face at this coverage. Only a metal atom that is added, bare or in a complex, may bond to spectators, and not if one of its ligands is their like. Any other bond to one counts as another species, and so as another step. Whether such a layer would form, or last at a process's temperature, isn't tested here. Each reactant and product is at its lowest found, in a cell of its own with the whole layer. But Mo(CH2CHCH2)Cp(CO)2* was sought by landing the free molecule, so a lower form may lie behind a barrier. A path may pass through such a form, and the values still count from the given one.", "the_layer_alone_in_rev-vdW-DF2": {"copies_by_their_bonds": {"N to 3 Mo": 11, "N to 4 Mo": 5}}, "search": "The learned potential PET-MAD began 32 scans, tried tops in 112 further arrangements of the spectators, and refined the lowest. DFT tried 1 of its lowest paths, and a lower one may exist. Moves between sites, of the spectators too, are taken to be faster than the step.", "known_errors": ["Against 15 barriers of small molecules on Ru, Rh, Ir and NiAl, derived from measurements (three are those of functionals that match molecular beams, one of them RPBE), the mean absolute error was 0.41 eV (46% of the mean size) in rev-vdW-DF2, 0.50 (55%) in r²SCAN+rVV10, 0.35 (39%) in optB88-vdW and 0.16 (18%) in RPBE. On average rev-vdW-DF2 put the 7 from the gas 0.56 eV (77%) too low, the 5 splittings on the surface 0.29 eV (31%) too low and the 3 recombinations 0.28 eV (22%) too high. In rev-vdW-DF2, 29 differences between them of over 0.2 eV (0.87 on average) were 58% off, and 86% had the right sign. So rev-vdW-DF2 missed our pass mark (0.2 eV and 25%, with differences under 50% off and 85% right in sign). RPBE met it. Trends between faces are barely tested. No measured case had a halogen, a precursor or a large ligand, or was on Mo or a silicide.", "In all 26 whole reactions that were checked against tabulated enthalpies (of metal halides, carbonyls and RuO₄), all four methods put the way from the gaseous precursor to the film too far uphill, by a mean 1.6 to 1.9 eV a molecule (47% to 57% of the mean size). Their spread doesn't show this error, and how it's shared among the steps is unknown.", "That check is of clean faces. Among spectators only two values were checked, water's binding among O on Ru and CO's barrier to burning among O on Rh (with 0.44 of a layer, against the measured 0.5), and the mean absolute error was 0.18 eV (20% of the mean size) in rev-vdW-DF2, 0.33 (37%) in r²SCAN+rVV10, 0.18 (21%) in optB88-vdW and 0.27 (30%) in RPBE. These are too few for a pass.", "A lower arrangement may exist. A fragment that is no step's reactant has seldom had such a start.", "Of 161 random states and tops on covered faces, a search twice as long from another seed found one lower by over 0.1 eV for 29 (18%), by 1.12 eV at most, and only a higher one for 25. It found one for 1 of the 2 that had none.", "In 14 random cases with no spin in the narrower cells, VASP's r²SCAN+rVV10 gave the saddles' heights over their two ends within 0.008 eV of this program's on average (1.0% of their mean size), and 0.04 eV at worst."], "outcome": "On the lowest proposed path DFT found no saddle, and its start relaxed straight to the products. The top is no stationary point: DFT relaxed it with its reacting coordinates held where PET-MAD's path was highest, and with springs on any other bond within the adsorbate that was about to part.", "top_above_the_reactants_eV": {"covered": {"r²SCAN+rVV10": 0.21, "optB88-vdW": 0.35, "RPBE": 0.41}}, "top_above_the_free_molecule_eV": {"covered": {"rev-vdW-DF2": -2.77, "r²SCAN+rVV10": -3.37, "optB88-vdW": -2.34, "RPBE": 0.96, "range": "4.33 eV, 183% of their mean size (1.03 eV without RPBE)", "signs": "differ, but only by RPBE's"}}, "entrance": "PET-MAD pressed the molecule through the layer onto the slab and lifted it off in several ways, and DFT relaxed only the highest point of the lowest one or two, with the height of its centre held and springs that keep its bonds from stretching far, which can raise it. A point whose layer then moved by over 0.8 Å is passed over, so the easiest way in may be lower. It lay 4.3 Å from the slab, and at -0.26 eV against the free molecule in rev-vdW-DF2. So no clear barrier over the gas was seen, but the potential may hide one further in.", "rates": {"about": "By transition-state theory, at kT/h over the highest in free energy of the top and the two sides, with no tunnelling, diffusion or count of equivalent paths. Where two fragments meet, a constant is per site, and is to be multiplied by both coverages. The adsorbate's atoms vibrate harmonically on a rigid slab, with imaginary modes and those under 50 cm⁻¹ raised to that, which understates the entropy of what is loosely bound. They leave out the layer's own vibrations and the entropy of its arrangements. The products apart have no energy here, so no rise to them is counted.", "°C": [200, 300, 400], "forward": {"rev-vdW-DF2_zero_point_change_to_the_top_eV": -0.04, "rev-vdW-DF2_prefactor_over_the_top_at_300_°C_per_s": "5.2e+12", "log10_rate_constant_per_s": {"rev-vdW-DF2": [10.3, 10.8, 11.1], "r²SCAN+rVV10": [10.8, 11.2, 11.5], "optB88-vdW": [9.3, 10.0, 10.4], "RPBE": [8.7, 9.4, 10.0], "range": [2.1, 1.8, 1.5], "range_without_RPBE": [1.5, 1.2, 1.1]}}, "from_the_gas": {"about": "Of an ideal gas that is trapped at every collision, and then either leaves or takes this step, on 15 sites a nm². It assumes a free way to where the path begins, which may be a ready hole in the layer, so the real chance may be orders of magnitude lower.", "collisions_per_site_and_s_at_10_Pa": [5000.0, 4600.0, 4200.0], "log10_chance_per_collision_if_the_way_in_is_free": {"rev-vdW-DF2": [0.0, 0.0, 0.0], "r²SCAN+rVV10": [0.0, 0.0, 0.0], "optB88-vdW": [0.0, 0.0, 0.0], "RPBE": [-17.9, -16.3, -15.1], "range": [17.9, 16.3, 15.1], "range_without_RPBE": [0.0, 0.0, 0.0]}}}, "in_rev-vdW-DF2": {"apart": {"Mo(CH2CHCH2)Cp(CO)2*": "Mo to 4 Mo; C to 2 Mo; C to 1 Mo; C to 3 Mo (×3); H to 1 Mo; O to 2 Mo; O to 1 Mo"}, "along_the_path": {"top": {"eV_against_the_top_on_the_structures_mesh": 0.0, "parting_Mo1–C7_Å": 3.61, "bonded": "Mo to 4 Mo; C to 2 Mo; C to 3 Mo (×4); O to 2 Mo; O to 1 Mo"}, "after": {"eV_against_the_top_on_the_structures_mesh": 0.07, "parting_Mo1–C7_Å": 3.3, "bonded": "Mo to 4 Mo; C to 2 Mo (×3); C to 3 Mo (×2); O to 2 Mo; O to 1 Mo"}}, "at_the_top": {"bonds_to_the_slab_Å": {"Mo1–Mo(s)": [2.65, 2.84, 3.08, 3.13], "C2–Mo(s)": [2.32, 2.58], "C5–Mo(s)": [2.33, 2.54, 2.54], "C7–Mo(s)": [2.36, 2.44, 2.5], "C20–Mo(s)": [2.13, 2.21, 2.47], "O21–Mo(s)": [2.15, 2.18], "C22–Mo(s)": [2.24, 2.26, 2.35], "O23–Mo(s)": [2.14]}, "own_bonds_Å": {"C2–C5": 1.51, "C5–C7": 1.52, "Mo1–C10": 2.43, "Mo1–C12": 2.37, "C10–C12": 1.42, "Mo1–C14": 2.34, "C12–C14": 1.43, "Mo1–C16": 2.36, "C14–C16": 1.42, "Mo1–C18": 2.4, "C10–C18": 1.42, "C16–C18": 1.43, "Mo1–C20": 2.04, "C20–O21": 1.35, "Mo1–C22": 2.01, "C22–O23": 1.29}, "bader_charge_e": -2.93, "bader_charges_e": {"Mo1": 0.98, "C2": -0.36, "C5": -0.32, "C7": -0.46, "C10": -0.13, "C12": -0.14, "C14": -0.12, "C16": -0.12, "C18": -0.14, "C20": -0.22, "O21": -1.1, "C22": -0.02, "O23": -1.11}, "work_function_eV": {"the_layer_alone": 3.08, "with_it": 3.21}, "wavenumbers_cm-1": "52 71 81 131 135 159 169 183 219 254 286 303 313 316 329 334 340 370 392 428 444 457 474 483 509 542 553 584 591 664 758 773 786 806 821 823 857 888 894 901 964 998 1000 1022 1038 1047 1055 1112 1113 1123 1209 1246 1258 1333 1350 1355 1392 1412 1420 2702 2869 2908 2911 3103 3125 3130 3141 3150 3158", "to_the_nearest_spectators_Å": ["H3–H(l) 1.87", "H4–N(l) 2.20", "H4–N(l) 2.39"]}}, "notes": ["The clean face's top is no saddle.", "In RPBE the reactant lies above the free molecule at this structure, so barriers and rates from that state mean little there."], "doubts": ["Some of these results are doubtful; see the notes after them."], "notes_on_the_results": {"doubts": ["On PET-MAD 19 of 112 starts of Mo(CH2CHCH2)Cp(CO)2* on the clean face broke up, so it may split as it lands. Its state is only the lowest that stayed whole."]}, "run_times": ["a search for a fragment's layers with the learned potential PET-MAD (158 atoms): 1,638 s on 16 vCPUs (AMD EPYC).", "anneals by molecular dynamics, and relaxations with a learned potential, and not DFT (132 atoms): 91 s on one shared H100.", "relaxations with a learned potential, and not DFT (132 atoms): 2 s on one shared H100.", "rev-vdW-DF2 relaxation of a slab in our DFT code, 5 runs (132 atoms): 108 to 205 s each on 16 vCPUs (AMD EPYC).", "rev-vdW-DF2 single point on a slab in our DFT code, with a search for lower electronic states, 3 runs (132 atoms): 90 to 723 s each on 16 vCPUs (AMD EPYC).", "a search for a fragment's poses with the learned potential PET-MAD (123 atoms): 1,533 s on 16 vCPUs (AMD EPYC).", "a search for a step's saddles with the learned potential PET-MAD, 2 runs (123 to 155 atoms): 2,060 to 5,560 s each on 16 vCPUs (AMD EPYC).", "a search for a fragment's poses among spectators with the learned potential PET-MAD (155 atoms): 2,896 s on 16 vCPUs (AMD EPYC).", "rev-vdW-DF2 search for a saddle and its ends in our DFT code, with the learned potential PET-MAD choosing the steps (155 atoms): 3,422 s on 16 vCPUs (Intel Xeon).", "r²SCAN+rVV10 single point on a slab in our DFT code, with a search for lower electronic states, 2 runs (132 to 155 atoms): 503 to 523 s each on 16 vCPUs (AMD EPYC, Intel Xeon).", "optB88-vdW single point on a slab in our DFT code, with a search for lower electronic states, 2 runs (132 to 155 atoms): 173 to 181 s each on 16 vCPUs (AMD EPYC, Intel Xeon).", "RPBE single point on a slab in our DFT code, with a search for lower electronic states, 2 runs (132 to 155 atoms): 142 to 154 s each on 16 vCPUs (AMD EPYC).", "a run of our DFT code that needed more memory (155 atoms): 407 s on 16 vCPUs (Intel Xeon).", "rev-vdW-DF2 single point on a slab in our DFT code, with a search for lower electronic states (155 atoms): 1,040 s on 32 vCPUs (Intel Xeon).", "rev-vdW-DF2 force constants of an adsorbate by finite differences in our DFT code, 4 runs (155 atoms): 1,527 to 2,675 s each on 16 vCPUs (AMD EPYC, Intel Xeon)."]}